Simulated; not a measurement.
{"formula": "C6H17GeN3S3", "space_group": "P-1", "property": "orbital make-up of the electronic states", "method": {"name": "r²SCAN+rVV10, with Löwdin's projections of the states", "program": "our DFT code", "known_error": "In our tests on 61 crystals, our DFT code and VASP agreed within 0.05 eV on a centre and 1 point on a share nine times in ten, but another choice of orbitals often changes a share by 10 to 60% of itself, and typically moves a centre by 0.1 eV, or by 0.3 for an early metal's d and 0.7 for a metal's p."}, "notes": ["Our DFT code projects the states on free atoms' orbitals, made orthogonal by Löwdin's method, and our own script averages over energy, so counts and shares are approximate.", "A shell's centre is the mean energy of the middle 80% of its filled states, over all its element's atoms, and its marks are the means around their 10% and 90% points. Its count includes its share of the bonds, so a formally empty shell has one too.", "Energies are from the valence-band top, and states are counted down to −12 eV, or −17 for Ge 4s. A shell may have gaps between its marks, so its centre is a mean and needn't be a level. Weight in a distant band can pull a mark far out, and the centre too.", "The shares of the highest filled and the lowest empty state are means over any states that are degenerate with them. Those within 0.3 eV can differ, since a flatter band nearby can outweigh that state.", "The rest of the states lies in shells that aren't named, such as most elements' outer s, or in no orbital, as between the atoms.", "The remaining notes are on the crystal's structure and ground state.", "In a crystal of molecules, the gap in r²SCAN+rVV10 was typically 35 to 45% narrower than by G₀W₀ in our tests."], "caution": "Some of these results are doubtful; see the notes after them.", "values": {"filled_shells": {"N 2p": {"electrons_per_atom": 3.5, "centre_eV": -6.93, "lower_mark_eV": -10.0, "upper_mark_eV": -1.2}, "H 1s": {"electrons_per_atom": 0.6, "centre_eV": -6.27, "lower_mark_eV": -10.2, "upper_mark_eV": -3.3}, "Ge 4s": {"electrons_per_atom": 1.2, "centre_eV": -9.53, "lower_mark_eV": -14.0, "upper_mark_eV": -5.8}, "Ge 4p": {"electrons_per_atom": 2.1, "centre_eV": -5.1, "lower_mark_eV": -11.7, "upper_mark_eV": -2.1}, "C 2p": {"electrons_per_atom": 2.8, "centre_eV": -5.92, "lower_mark_eV": -9.2, "upper_mark_eV": -3.7}, "S 3p": {"electrons_per_atom": 4.7, "centre_eV": -1.33, "lower_mark_eV": -4.3, "upper_mark_eV": -0.2}}, "shares_within_0.3_eV_of_the_valence_band_top_percent": {"S 3p": 76, "N 2p": 14, "H 1s": 4, "C 2p": 3, "the rest": 3}, "shares_within_0.3_eV_of_the_conduction_band_bottom_percent": {"S 3p": 47, "Ge 4s": 29, "Ge 4p": 7, "H 1s": 3, "C 2p": 3, "N 2p": 1, "the rest": 10}, "shares_of_the_highest_filled_state_percent": {"S 3p": 76, "N 2p": 14, "H 1s": 5, "C 2p": 3, "the rest": 2}, "shares_of_the_lowest_empty_state_percent": {"S 3p": 46, "Ge 4s": 29, "Ge 4p": 7, "H 1s": 3, "C 2p": 2, "N 2p": 1, "the rest": 12}}, "structure": {"cell": {"a": 7.407, "b": 8.076, "c": 10.282, "alpha": 73.72, "beta": 76.42, "gamma": 89.21}, "sites": [["N", "2i", 0.0542, 0.2967, 0.1547], ["N", "2i", 0.1741, 0.9342, 0.2774], ["N", "2i", 0.3477, 0.6932, 0.4653], ["H", "2i", 0.0399, 0.609, 0.8287], ["H", "2i", 0.038, 0.8888, 0.1296], ["H", "2i", 0.0709, 0.2158, 0.6081], ["H", "2i", 0.0772, 0.5851, 0.5652], ["H", "2i", 0.104, 0.6694, 0.31], ["H", "2i", 0.1179, 0.8466, 0.9121], ["H", "2i", 0.1395, 0.9117, 0.7296], ["H", "2i", 0.1309, 0.3429, 0.0512], ["H", "2i", 0.1429, 0.2856, 0.2212], ["H", "2i", 0.114, 0.8052, 0.558], ["H", "2i", 0.2164, 0.0543, 0.0619], ["H", "2i", 0.3742, 0.5957, 0.4156], ["H", "2i", 0.4178, 0.8306, 0.1796], ["H", "2i", 0.4004, 0.6554, 0.554], ["H", "2i", 0.4062, 0.1612, 0.6504], ["H", "2i", 0.4418, 0.0466, 0.1831], ["H", "2i", 0.4174, 0.9536, 0.4347], ["Ge", "2i", 0.4657, 0.5152, 0.8512], ["C", "2i", 0.0404, 0.8706, 0.8313], ["C", "2i", 0.0791, 0.7699, 0.3655], ["C", "2i", 0.1021, 0.996, 0.1523], ["C", "2i", 0.1428, 0.71, 0.4996], ["C", "2i", 0.3752, 0.9197, 0.2437], ["C", "2i", 0.4457, 0.8604, 0.3744], ["S", "2i", 0.2274, 0.3939, 0.8184], ["S", "2i", 0.3494, 0.3443, 0.3455], ["S", "2i", 0.3767, 0.6695, 1.0075]], "relaxed_in": "r²SCAN+rVV10", "starting_structure": "a measured one from the Crystallography Open Database"}, "ground_state": {"method": "r²SCAN+rVV10", "program": "our DFT code", "energy_above_hull_meV_per_atom": 87, "magnetic_order": "none"}, "notes_on_the_results": {"notes": ["What a shell has below the lowest energy that is counted, as in the 2s bands of N, O and F, is left out, so its count can be short. That limit may run through a band here, so the marks and centres of N 2p, H 1s and Ge 4p may depend on it."]}, "run_times": {"this_property": ["Our DFT code, r²SCAN+rVV10 single point with density of states (60 atoms, 48 k-points, 336-point k-mesh for the density of states): 1.9 min on 16 vCPUs (AMD EPYC)."]}}